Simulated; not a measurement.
{"formula": "CuFeS2", "space_group": "I-42d", "property": "the optical frequencies, with the atoms that move in each", "method": {"name": "lattice dynamics at Γ, starting from the crystal as relaxed in BEEF-vdW", "program": "VASP 6.6.1", "run_in": "BEEF-vdW", "as_run": ["VASP calculated the vibrations at Γ from displacements in BEEF-vdW, for the relaxed crystal, in its magnetic order."], "in_general": "The harmonic frequencies at the zone centre of the primitive cell are calculated in the ground state's own method and magnetic order, for a metal or an insulator. They leave out the longitudinal shift, anharmonicity and the rest of the zone, so they can't show that a crystal is stable. Against 15 or more crystals' measurements, r²SCAN's and HSE06's highest frequency was typically 2 or 3% off, more if soft. Our DFT code gives the force constants, or VASP the forces on displaced atoms, from which our own scripts take them. The scripts impose the crystal's symmetry and the acoustic sum rule, and find the modes."}, "notes": ["VASP calculated the vibrations at Γ from displacements in BEEF-vdW, for the relaxed crystal, in its magnetic order."], "values": {"lowest_optical_vibration_at_Γ_in_cm⁻¹": 78, "highest_vibration_at_Γ_without_the_longitudinal_shift_in_cm⁻¹": 343}, "structure": {"cell": {"a": 5.32, "c": 10.496}, "sites": [["Cu", "4a", 0, 0, 0], ["Fe", "4b", 0, 0, 0.5], ["S", "8d", 0.2604, 0.25, 0.125]], "relaxed_in": "BEEF-vdW", "starting_structure": "a measured one from the Crystallography Open Database"}, "notes_on_the_results": {"notes": ["Optical vibrations at Γ in cm⁻¹, each with the element that has the largest share of its kinetic energy: 78 (×2, 76% Cu), 88 (67% Cu), 89 (48% Cu), 105 (×2, 50% Fe), 168 (×2, 45% Cu), 182 (51% Fe), 239 (76% S), 241 (×2, 79% S), 266 (100% S), 277 (100% S), 295 (×2, 60% S), 314 (70% S), 317 (100% S), 329 (×2, 69% S), 343 (72% S). In a polar crystal these are the transverse frequencies.", "Each element's frequency in cm⁻¹, if one of its atoms moved in every primitive cell, all in step, with the other atoms held, as a root mean square over sites and directions: Cu 125, Fe 208 and S 260. The root mean square of all the frequencies at Γ, with the three acoustic ones as zero, is 221 cm⁻¹."]}, "run_times": {"this_calculation": ["VASP, BEEF-vdW forces in one displaced cell for Γ phonons, 12 runs (8 atoms, 245 k-points, spin-polarised): 6.6 to 9.5 min each on 16 vCPUs (AMD EPYC), summing to 99 min."]}}